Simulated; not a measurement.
{"formula": "VCoGa2", "space_group": "P4/mmm", "property": "electric field gradients and quadrupole couplings", "method": {"name": "r²SCAN", "program": "dft", "known_error": "In our tests on 74 crystals, none a known magnet or with a U, 83 quadrupole couplings lay typically 10% from the measured ones, but small ones can be far off, and in four salts with nearly degenerate d orbitals Fe's Mössbauer splittings were mostly 1.6 to 3 times too large."}, "notes": ["The gradients are for atoms at rest. Vzz is the tensor's principal value of largest size. A coupling is the size of eQVzz/h, for the isotope's tabulated quadrupole moment Q (Stone, IAEA, INDC(NDS)-0833, 2021).", "The gradients are those of the magnetic state, whose order, uneven filling of the orbitals or slight distortion can give a site a gradient or an asymmetry that the structure's symmetry forbids. Where it makes a site's atoms differ, the largest is given. An NQR line leaves out the hyperfine field of that order, which would split it.", "The remaining notes are on the crystal's structure and ground state.", "r²SCAN puts the magnetic metals Cr, Fe and Co too low in energy beside many of their compounds, so one that has been made can seem unstable, most of all where that element is among its competing phases.", "r²SCAN can give a metal moments that are too large, or that the real one lacks, and can choose the wrong order."], "caution": "Some of these results are doubtful; see the notes after them.", "structure": {"cell": {"a": 2.784, "c": 6.588}, "sites": [["V", "1a", 0, 0, 0], ["Co", "1b", 0, 0, 0.5], ["Ga", "2h", 0.5, 0.5, 0.2766]], "relaxed_in": "r²SCAN", "starting_structure": "a calculated one from the Alexandria database"}, "values": {"sites": {"V": {"Vzz_1e21_V_per_m2": 3.47, "asymmetry": 0.03, "isotope": "51V", "quadrupole_coupling_size_MHz": 4.36, "highest_NQR_line_MHz": 0.934}, "Co": {"Vzz_1e21_V_per_m2": 3.93, "asymmetry": 0.25, "isotope": "59Co", "quadrupole_coupling_size_MHz": 39.9, "highest_NQR_line_MHz": 8.5}, "Ga": {"Vzz_1e21_V_per_m2": -3.18, "asymmetry": 0.1, "Vzz_axis": "along c", "isotope": "69Ga", "quadrupole_coupling_size_MHz": 13.1, "highest_NQR_line_MHz": 6.58}}}, "ground_state": {"method": "r²SCAN", "program": "dft", "energy_above_hull_meV_per_atom": 113, "magnetic_order": "antiferromagnetic"}, "notes_on_the_results": {"notes": ["By Löwdin's projections, Ga's p orbital along the axis of Vzz holds 0.88 electrons, and the two across it 0.79 each on average. These counts move charge from anions to cations, so they compare only between sites with like neighbours, and to about 0.03 electron. In our tests an imbalance of under 0.2 electron followed the gradient poorly.", "At V and Co, a coarser mesh of k-points may change the gradient by up to a quarter, or by 0.04 × 10²¹ V/m² where it is small.", "The remaining notes are on the crystal's structure and ground state.", "In its magnetic order, a distortion strains the crystal by up to 0.7%, which is averaged out in the structure that is given."]}, "run_times": {"this_property": ["r²SCAN single point with electric field gradients, 2 runs (8 atoms, spin-polarised): 73 s (1,792 k-points) and 2.4 min (3,780 k-points) on 16 vCPUs (AMD EPYC).", "r²SCAN single point (8 atoms, 2,304 k-points, spin-polarised): 1.8 min on 16 vCPUs (AMD EPYC).", "Together these used 86 vCPU-minutes."]}}